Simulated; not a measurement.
{"formula": "Li2Mo2O5(SeO3)2", "space_group": "Pmn2_1", "property": "a calculation that gave no result", "of": "relaxed structure and ground state", "method": {"name": "rVV10", "program": "VASP 6.6.1", "in_general": "The crystal is relaxed with density functional theory in VASP, a plane-wave PAW code, using rVV10, a nonlocal van der Waals functional, with spin. DFT starts from a learned potential's guess (PET-MAD or PET-OMat) where that lies near the starting structure, and from the starting structure too where the guess goes far. A few collinear magnetic orders are tried wherever a moment survives, and the relaxation keeps the starting symmetry unless such an order lowers it. All this is at 0 K, for perfectly ordered crystals, without zero-point energy, spin–orbit coupling or a Hubbard U. VASP gives the energies, forces and stresses, and our own optimiser moves the atoms and the cell, with the stress corrected for the finite cutoff."}, "notes": ["Its times may leave out other runs that it had begun."], "structure": {"relaxed_in": null, "starting_structure": "a measured one from the Crystallography Open Database", "before_relaxation": {"space_group": "Pmn2_1", "cell": {"a": 8.269, "b": 16.655, "c": 19.232}, "sites": [["Li", "2a", 0, 0.0016, 0], ["Li", "2a", 0, 0.0117, 0.4862], ["Li", "2a", 0, 0.4912, 0.2506], ["Li", "2a", 0, 0.4953, 0.7346], ["Li", "4b", 0.216, 0.3392, 0.4954], ["Li", "4b", 0.223, 0.1666, 0.2443], ["Li", "4b", 0.234, 0.6741, 0.4864], ["Li", "4b", 0.235, 0.838, 0.2448], ["Mo", "4b", 0.2011, 0.8625, 0.5733], ["Mo", "4b", 0.2022, 0.8428, 0.0637], ["Mo", "4b", 0.2037, 0.0024, 0.8477], ["Mo", "4b", 0.2042, 0.6478, 0.8172], ["Mo", "4b", 0.2061, 0.4896, 0.0961], ["Mo", "4b", 0.2066, 0.3508, 0.8149], ["Se", "2a", 0, 0.0107, 0.2245], ["Se", "2a", 0, 0.1726, 0.8814], ["Se", "2a", 0, 0.2366, 0.3904], ["Se", "2a", 0, 0.2642, 0.6385], ["Se", "2a", 0, 0.2661, 0.1167], ["Se", "2a", 0, 0.4655, 0.9284], ["Se", "2a", 0, 0.5183, 0.4701], ["Se", "2a", 0, 0.6584, 0.1257], ["Se", "2a", 0, 0.7058, 0.6767], ["Se", "2a", 0, 0.7807, 0.3693], ["Se", "2a", 0, 0.7983, 0.9206], ["Se", "2a", 0, 0.9834, 0.6806], ["O", "2a", 0, 0.0039, 0.7673], ["O", "2a", 0, 0.0078, 0.8986], ["O", "2a", 0, 0.1024, 0.2551], ["O", "2a", 0, 0.1826, 0.6853], ["O", "2a", 0, 0.2693, 0.8493], ["O", "2a", 0, 0.274, 0.0322], ["O", "2a", 0, 0.3126, 0.4442], ["O", "2a", 0, 0.4021, 0.7925], ["O", "2a", 0, 0.4801, 0.0161], ["O", "2a", 0, 0.4916, 0.1455], ["O", "2a", 0, 0.5989, 0.7867], ["O", "2a", 0, 0.613, 0.4939], ["O", "2a", 0, 0.7242, 0.8604], ["O", "2a", 0, 0.7544, 0.0942], ["O", "2a", 0, 0.7878, 0.6239], ["O", "2a", 0, 0.8003, 0.2857], ["O", "2a", 0, 0.8915, 0.0326], ["O", "2a", 0, 0.9177, 0.5523], ["O", "4b", 0.1546, 0.1971, 0.1355], ["O", "4b", 0.1548, 0.2505, 0.578], ["O", "4b", 0.1555, 0.2572, 0.3317], ["O", "4b", 0.1561, 0.7279, 0.7305], ["O", "4b", 0.1567, 0.4736, 0.5182], ["O", "4b", 0.1572, 0.616, 0.0809], ["O", "4b", 0.157, 0.9625, 0.2691], ["O", "4b", 0.159, 0.4019, 0.92], ["O", "4b", 0.1586, 0.7119, 0.3798], ["O", "4b", 0.1604, 0.1331, 0.8372], ["O", "4b", 0.1613, 0.92, 0.6756], ["O", "4b", 0.162, 0.7701, 0.9706], ["O", "4b", 0.1678, 0.9822, 0.4151], ["O", "4b", 0.1704, 0.0925, 0.5247], ["O", "4b", 0.1696, 0.4099, 0.2693], ["O", "4b", 0.1714, 0.065, 0.0435], ["O", "4b", 0.1712, 0.5716, 0.2944], ["O", "4b", 0.172, 0.4907, 0.6656], ["O", "4b", 0.1996, 0.873, 0.1486], ["O", "4b", 0.2009, 0.7931, 0.5076], ["O", "4b", 0.217, 0.902, 0.8334], ["O", "4b", 0.2223, 0.6094, 0.8992], ["O", "4b", 0.2358, 0.2891, 0.7452], ["O", "4b", 0.2369, 0.3889, 0.0828]]}}, "notes_on_the_results": {"notes": ["It was stopped before it finished."]}, "run_times": {"this_calculation": ["The learned potential PET-MAD, first guess at the structure, which DFT may not use (204 atoms): 54 s on 4 vCPUs (Intel Xeon).", "VASP, rVV10 single point, 2 runs (204 atoms): 3.7 h (8 k-points) and 4.6 h (4 k-points, spin-polarised, light settings) on 32 vCPUs (AMD EPYC).", "The learned potential PET-OMat, finite-difference Hessian to precondition DFT's relaxation (204 atoms): 3.2 min on 4 vCPUs (AMD EPYC).", "VASP, rVV10 relaxation (204 atoms, 4 k-points, 5 steps): 7.9 h on 32 vCPUs (AMD EPYC).", "VASP, rVV10 single point with band energies, unfinished, 3 runs (204 atoms): from 7.9 h (4 k-points) to 10 h (8 k-points) on 32 vCPUs, summing to 28 h.", "VASP, check of an input that wasn't run, unfinished: 2 s on 32 vCPUs (AMD EPYC).", "Together these used 1406 vCPU-hours."]}}